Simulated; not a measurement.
{"formula": "BaTa6O16", "space_group": "Amm2", "property": "spontaneous polarisation and its reversal", "method": {"name": "r²SCAN, by the Berry phase along a path from a relaxed non-polar structure, at 0 K", "program": "The DFT code, with our own scripts for that structure, the path, the branch and the barrier", "known_error": "In our tests on 22 ferroelectric phases, the polarisation at 0 K was typically 28% from the one measured at finite temperature and usually too high, by half or more in all five with barriers under 5 meV per atom. At worst it was 6.6 times the measured one in SrBi₂Ta₂O₉ and 3.5 times in Sn₂P₂S₆, or 1.9 and 2.3 times other published values, which we took up only after seeing those misses. No measurement tests the barrier or the field."}, "notes": ["The polarisation is the change from the reference, a non-polar structure halfway to the reversed crystal, on the one branch that the Berry phase follows over 7 points of a path from there to the crystal, which are interpolated and not relaxed. It is the charge that this route carries, and one that moves other atoms, or turns whole molecules, can give another size or the opposite sign.", "The reference was relaxed with its symmetry held, and is given with its own axes, origin and order of sites.", "The ideal field comes from the path's steepest slope of the energy against the polarisation, with the whole crystal turning over at once. Real crystals switch at far lower fields, by moving the walls between domains, if they don't break down first.", "The values leave out spin–orbit coupling.", "The remaining notes are on the crystal's structure and ground state.", "The gap in r²SCAN is typically 20 to 30% too narrow, by our tests."], "caution": "Some of these results are doubtful; see the notes after them.", "structure": {"cell": {"a": 3.882, "b": 10.283, "c": 15.124}, "sites": [["Ba", "2a", 0, 0, -0.0001], ["Ta", "2b", 0.5, 0, 0.1943], ["Ta", "2b", 0.5, 0, 0.4074], ["Ta", "4e", 0.5, 0.1852, 0.5848], ["Ta", "4e", 0.5, 0.1858, 0.8334], ["O", "2a", 0, 0, 0.1856], ["O", "2a", 0, 0, 0.4032], ["O", "2b", 0.5, 0, 0.5427], ["O", "2b", 0.5, 0, 0.8777], ["O", "4d", 0, 0.1763, 0.8516], ["O", "4d", 0, 0.1908, 0.5812], ["O", "4e", 0.5, 0.1225, 0.2944], ["O", "4e", 0.5, 0.1269, 0.0951], ["O", "4e", 0.5, 0.1504, 0.7112], ["O", "4e", 0.5, 0.1983, 0.4473]], "relaxed_in": "r²SCAN", "starting_structure": "a calculated one from the Materials Project"}, "values": {"spontaneous_polarisation_μC_per_cm2": 22.1, "switching_barrier_upper_bound_meV_per_atom": 49.7, "polar_well_depth_upper_bound_meV_per_atom": 21.5, "ideal_switching_field_upper_bound_MV_per_cm": 71.7, "its_components_along_the_axes_μC_per_cm2": {"c": -22.1}, "quanta_between_branches_μC_per_cm2": {"c": 80.3}, "shifts_along_the_polarisation_Å": {"Ba": -0.03, "Ta1": -0.04, "Ta2": 0.05, "Ta3": 0.37, "Ta4": 0.01, "O1": 0.04, "O2": -0.1, "O3": -0.12, "O4": 0.14, "O5": -0.08, "O6": 0.37, "O7": -0.22, "O8": 0.03, "O9": 0.08, "O10": -0.16}, "reference_band_gap_eV": 2.81, "reference_energy_above_the_crystal_meV_per_atom": 21.5, "reference_structure": {"space_group": "P2/m", "cell": {"a": 9.035, "b": 3.842, "c": 9.626, "beta": 117.17}, "sites": [["Ba", "1a", 0, 0, 0], ["Ta", "2n", 0.1169, 0.5, 0.7304], ["Ta", "2n", 0.3058, 0.5, 0.4809], ["Ta", "2n", 0.4131, 0.5, 0.1437], ["O", "1e", 0.5, 0.5, 0], ["O", "1f", 0, 0.5, 0.5], ["O", "2m", 0.137, 0, 0.7563], ["O", "2m", 0.2834, 0, 0.486], ["O", "2m", 0.3811, 0, 0.155], ["O", "2n", 0.1053, 0.5, 0.2772], ["O", "2n", 0.1913, 0.5, 0.9682], ["O", "2n", 0.3285, 0.5, 0.7019], ["O", "2n", 0.4369, 0.5, 0.3644]]}}, "ground_state": {"method": "r²SCAN", "program": "dft", "energy_above_hull_meV_per_atom": 7, "magnetic_order": "none"}, "notes_on_the_results": {"notes": ["The shifts of the crystal's sites run from the reference to the crystal, and are measured from the mean of the O atoms. The largest shift in any direction is 0.96 Å, of Ba.", "The path has a hump, 50% of the way from the crystal to the reference. It may be far smaller or absent on a better path, and another route could be easier. Without the hump, the barrier would be the reference's own height.", "The path has a gap at every point that was calculated.", "Another reference, in space group P2/m, lies 30.7 meV per atom above the crystal. Its unrelaxed path's barrier is 98.8 meV per atom. It gives the same polarisation."]}, "run_times": {"this_property": ["The learned potential PET-OMat, screening of polarisation-switching paths (23 atoms, 2 paths): 15 s on 4 vCPUs (Intel Xeon).", "r²SCAN relaxation, 4 runs (23 atoms): from 7 s (32 k-points, 2 steps) to 72 s (36 k-points, 13 steps) on 16 vCPUs, summing to 2.4 min.", "r²SCAN single point, 2 runs (23 atoms, 128 k-points): 7 to 12 s each on 16 vCPUs.", "r²SCAN single point with band energies, 4 runs (23 atoms, 32 k-points): from 8 s (bands at 27 k-points) to 16 s (bands at 92 k-points) on 16 vCPUs (AMD EPYC), summing to 45 s.", "r²SCAN single point with Berry-phase polarisation, 13 runs (23 atoms, 63 k-points): 70 s to 1.8 min each on 4 vCPUs (AMD EPYC), summing to 18 min.", "Together these used 2.1 vCPU-hours."]}}